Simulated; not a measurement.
{"formula": "Ge2Sb2Te5", "space_group": "P-3m1", "property": "a calculation that gave no result", "of": {"calculation": "the study of a defect", "settings": {"put": "vacancy", "on": "Sb", "light": true}}, "method": {"name": "the study of a defect, for the crystal as relaxed in r²SCAN+rVV10", "program": "dft"}, "caution": "The crystal's structure or ground state is in some doubt; see the notes after the results.", "structure": {"cell": {"a": 4.212, "c": 17.706}, "sites": [["Ge", "2c", 0, 0, 0.3343], ["Sb", "2d", "1/3", "2/3", 0.1138], ["Te", "1a", 0, 0, 0], ["Te", "2d", "1/3", "2/3", 0.4136], ["Te", "2d", "1/3", "2/3", 0.7878]], "relaxed_in": "r²SCAN+rVV10", "starting_structure": "a calculated one from the Materials Project"}, "ground_state": {"method": "r²SCAN+rVV10", "program": "dft", "energy_above_hull_meV_per_atom": 29, "magnetic_order": "none"}, "notes_on_the_results": {"notes": ["The crystal has no gap in HSE06, so its defects have no levels.", "The remaining notes are on the crystal's structure and ground state.", "Another structure of this formula, one from the Materials Project in space group P-3m1 too but with its atoms arranged differently, lies 6 meV per atom below the crystal.", "The ground state's bands, in r²SCAN+rVV10, touch or overlap only slightly, and that functional can close a real gap.", "Spin–orbit coupling takes the ground state's density of states at the Fermi level from 0.06 to 0.03 per eV per atom."]}, "run_times": {"this_calculation": ["r²SCAN single point, 2 runs (9 atoms): 7 s (36 k-points) and 15 s (441 k-points) on 4 vCPUs (AMD EPYC).", "r²SCAN single point with band energies, 2 runs (9 atoms, 225 k-points): 11 s (bands at 115 k-points) and 20 s (bands at 308 k-points) on 16 vCPUs (AMD EPYC).", "r²SCAN single point with band energies, 2 runs (9 atoms, 225 k-points): 13 s (bands at 23 k-points) and 19 s (bands at 52 k-points) on 4 vCPUs (AMD EPYC).", "HSE06 single point with band energies (9 atoms, 98 k-points, bands at 6 k-points): 2.3 min on 16 vCPUs (AMD EPYC).", "Together these used 48 vCPU-minutes."]}}